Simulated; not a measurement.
{"material": "amorphous Y₄₁Zr₃₈Hf₂₁ oxide", "nominal_atomic_percent": {"Hf": 7.51, "O": 64.22, "Y": 14.67, "Zr": 13.6}, "how_its_cells_were_made": "The learned potential PET-MAD-S 1.6 cooled 6 melts of about 100 atoms (starting temperature 3900 to 4500 K) at 85 to 300 K/ps, with its pressure corrected to DFT's, to 45% of their starting temperature, and then to 300 K in a few ps. VASP, in r²SCAN+rVV10 without spin, then relaxed each glass's atoms and volume at 0 K. Springs kept the hot anions from pairing. So fast a quench leaves more disorder than a real glass has, and the composition may really crystallise or unmix.", "cell": "Number 3 of 6. One cell's values scatter about the glass's.", "atoms_in_the_cell": {"Hf": 7, "O": 66, "Y": 16, "Zr": 14}, "structure": {"method": "A learned potential's quench, last relaxed in r²SCAN+rVV10 by our DFT code.", "cubic_cell_side_angstrom": 11.191, "positions_angstrom": {"Hf": [[0.09, 1.78, 9.91], [3.25, 6.39, 0.58], [1.67, 9.86, 5.07], [9.43, 2.56, 1.44], [6.03, 8.56, 1.67], [9.29, 7.1, 8.57], [8.12, 4.23, 9.98]], "O": [[6.25, 5.09, 10.54], [0.83, 11.07, 9.68], [7.33, 0.35, 4.36], [2.84, 1.34, 2.35], [8.37, 3.14, 8.25], [3.0, 8.83, 8.77], [4.54, 10.63, 7.78], [8.43, 8.69, 4.4], [1.97, 4.83, 11.09], [5.33, 10.45, 1.15], [2.43, 6.98, 2.32], [9.33, 5.57, 4.36], [5.89, 2.01, 1.9], [1.51, 7.4, 10.96], [6.98, 6.02, 5.61], [10.75, 10.3, 1.67], [1.18, 2.89, 5.63], [10.02, 5.66, 7.17], [1.73, 5.15, 8.12], [4.62, 6.86, 5.16], [0.12, 7.7, 8.39], [0.45, 1.82, 0.78], [0.16, 2.35, 7.94], [9.4, 0.27, 7.27], [4.97, 4.83, 7.5], [2.31, 8.15, 6.03], [9.19, 8.57, 6.98], [9.9, 3.22, 10.63], [2.11, 10.03, 2.94], [8.41, 0.84, 1.32], [7.67, 5.74, 8.38], [10.32, 7.01, 1.64], [7.93, 4.12, 0.94], [8.46, 3.13, 3.25], [3.64, 10.46, 5.32], [10.46, 1.63, 3.08], [4.6, 1.58, 4.46], [6.9, 0.54, 7.1], [4.56, 2.9, 11.02], [6.37, 9.22, 5.95], [4.8, 7.79, 0.24], [6.51, 3.12, 5.71], [7.05, 2.34, 10.25], [3.72, 6.09, 9.63], [5.68, 8.01, 8.42], [5.29, 8.97, 3.42], [9.47, 5.83, 10.14], [0.52, 8.32, 4.18], [1.31, 0.74, 4.49], [10.42, 4.35, 1.88], [4.06, 4.87, 1.51], [3.8, 2.02, 7.41], [9.57, 0.57, 9.75], [9.24, 8.76, 9.68], [1.0, 10.78, 6.83], [6.89, 10.9, 10.01], [7.87, 9.22, 1.56], [10.02, 10.81, 4.96], [3.38, 4.4, 4.93], [6.75, 6.9, 2.63], [5.88, 4.2, 3.37], [2.08, 2.32, 9.82], [4.09, 0.3, 10.28], [9.9, 3.03, 5.82], [1.68, 3.56, 2.95], [0.67, 5.5, 5.28]], "Y": [[2.54, 2.98, 0.86], [4.96, 9.52, 9.84], [11.14, 5.53, 0.25], [4.21, 10.92, 3.1], [2.67, 0.39, 8.64], [10.69, 9.95, 8.38], [10.21, 7.26, 5.34], [8.83, 10.26, 11.17], [8.28, 4.39, 6.41], [10.83, 3.88, 3.94], [3.4, 3.83, 8.94], [8.64, 5.78, 2.37], [4.31, 8.72, 6.71], [8.91, 10.64, 3.05], [0.74, 8.39, 1.94], [2.47, 6.49, 4.48]], "Zr": [[6.59, 7.72, 4.58], [7.94, 1.2, 8.71], [8.17, 10.24, 6.01], [5.79, 3.99, 1.19], [0.37, 4.28, 6.97], [5.01, 0.82, 6.41], [2.68, 2.58, 4.29], [5.68, 6.11, 8.85], [0.86, 0.57, 2.4], [6.77, 2.31, 3.82], [10.94, 1.21, 6.0], [1.95, 7.2, 8.97], [5.7, 1.06, 0.03], [5.29, 4.82, 5.33]]}}, "density": {"method": "The volume that VASP's r²SCAN+rVV10 gave after the learned potential's quench.", "known_error": "It was 4% from the measured density (root mean square) in 45 oxide glasses and dense films.", "g_per_cm3": 5.93}, "thermal_conductivity": {"method": "Calculated by the harmonic theory of Allen and Feldman, in r²SCAN+rVV10 without spin, by our plane-wave PAW DFT code. That relaxed the cell's atoms again at its volume, to 0.003 eV/Å, and found its force constants by perturbation theory, at 500 eV and Γ. They were interpolated to 4×4×4 wavevectors, with the long-ranged forces of the Born charges. A mode's diffusivity sums its couplings to the others by the heat flux, and we gave that sum's delta function a Gaussian's standard deviation of 1 meV, which is four spacings of the lower half of the modes. The modes have Bose–Einstein statistics, and the structure is frozen at every temperature. Anharmonicity, the long free paths of sound waves, any electrons' heat and a film's interfaces are left out.", "known_error": "It usually reads low, and it failed its check on films. For about 55 bulk oxide glasses at room temperature, it gave a median 0.8 of the measured value, and 0.65 to 1.1 for eight in ten. About a quarter of those were measured as diffusivities, which we multiplied by our own heat capacities. For 19 oxide and nitride films the median was 0.8 too, but that range was 0.5 to 1.6, and it predicted the changes between one laboratory's films no better than assuming none. In–Zn and In–Ga–Zn oxides read 0.45 to 0.75, and no oxide of Hf or Zr could be checked. Other temperatures are nearly unchecked, and the cold values can be much lower still, as Si₃N₄'s was at 100 K.", "at_300_k_w_per_m_k": 0.876, "along_x_y_and_z_at_300_k_w_per_m_k": [0.869, 0.891, 0.867], "by_temperature_w_per_m_k": {"100 K": 0.445, "150 K": 0.617, "200 K": 0.737, "250 K": 0.819, "300 K": 0.876, "400 K": 0.944, "500 K": 0.981, "600 K": 1.0}}, "dielectric_response": {"method": "Perturbation theory in r²SCAN+rVV10 by our DFT code, on a shifted 2×2×2 mesh, with the ions' part from the harmonic modes at Γ. One soft mode can dominate that part in a cell.", "known_error": "These weren't themselves checked against measurements. In 356 oxide cells both constants were a median 2% above those of a method in VASP, whose static constant erred by about 25% against measured oxides. That one was 1.6 to 1.8 times too high for five of nine films with much La or Zr, and only 0.4 to 0.6 of the four highest measured constants, those of Nb₂O₅, SrTa₂O₆, LaLuO₃ and a bismuth borate.", "electronic_dielectric_constant": 4.18, "static_dielectric_constant": 19.2, "mean_born_charges_e": {"Hf": 4.88, "O": -2.49, "Y": 3.84, "Zr": 4.92}}, "notes_on_the_results": {"remarks": ["2 of the 6 melts showed Bragg peaks at first, and ended amorphous only when cooled again, faster."]}, "run_times": ["r²SCAN+rVV10 relaxation, perturbation theory with a field and Allen–Feldman sums in our DFT code (103 atoms): 746 s on 16 vCPUs (AMD EPYC)."]}